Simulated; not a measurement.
{"formula": "CrVO3", "space_group": "R-3", "property": "magnetic ordering temperature, exchange couplings and magnons", "method": {"name": "r²SCAN+U (U = 1 eV on Cr and 1 eV on V) fit to collinear orders' energies, with a classical Monte Carlo", "program": "The DFT code and UppASD 6.0.2", "known_error": "On oxides and fluorides with a U it was mostly too low, and came within a quarter of the measured ordering temperature for 7 of 9 in our first test but only 1 of 11 in a second, where it gave 0.1 to 2 times the measured one, and it was far too high for a ferromagnetic iodide."}, "notes": ["The couplings are from the energies of collinear orders, with the relaxed crystal held. 24 runs were made, in cells of up to 20 atoms. The k-meshes have 49 to 98 points.", "The magnons are from linear spin-wave theory without anisotropy.", "The Curie–Weiss temperature is much rougher than an ordering temperature, and can have the wrong sign where couplings compete.", "A coupling's neighbours are the number of such pairs that an atom of its first site has, on average.", "With a U the couplings and magnons may still be too strong. Classical spins order too low, which can hide that in the temperature.", "The remaining notes are on the crystal's structure and ground state.", "In our tests on oxides, the gap in r²SCAN with a U missed measured ones by 0.5 eV on average, and was about as often too wide as too narrow.", "r²SCAN+U can choose the wrong magnetic order, or give one to a crystal that really has none."], "caution": "Some of these results are doubtful; see the notes after them.", "values": {"neel_temperature_K": 143, "mean_field_temperature_K": 216, "curie_weiss_temperature_K": -48, "model_keeps_the_order": true, "magnon_bandwidth_meV": 58, "fastest_magnon_speed_km_per_s": 7.1, "slowest_magnon_speed_km_per_s": 4.4, "mean_spins_with_what_they_induce_μB": {"Cr": 3.0, "V": 2.0}, "chief_couplings": [{"pair": "Cr–V", "distance_Å": 2.73, "neighbours": 1, "spins": "opposed", "J_meV": 2.8}, {"pair": "Cr–V", "distance_Å": 3.44, "neighbours": 3, "spins": "parallel", "J_meV": 4.6}, {"pair": "Cr–V", "distance_Å": 3.66, "neighbours": 3, "spins": "opposed", "J_meV": -2.4}, {"pair": "Cr–V", "distance_Å": 3.72, "neighbours": 3, "spins": "parallel", "J_meV": 4.1}, {"pair": "Cr–Cr", "distance_Å": 2.91, "neighbours": 3, "spins": "opposed", "J_meV": -14.0}, {"pair": "Cr–Cr", "distance_Å": 4.23, "neighbours": 1, "spins": "parallel", "J_meV": 1.6}, {"pair": "Cr–Cr", "distance_Å": 5.75, "neighbours": 3, "spins": "parallel", "J_meV": -0.9}, {"pair": "V–V", "distance_Å": 2.92, "neighbours": 3, "spins": "parallel", "J_meV": -0.9}, {"pair": "V–V", "distance_Å": 4.99, "neighbours": 6, "spins": "parallel", "J_meV": -0.9}]}, "measured": ["Measured on VCrO3 (phase not stated): Néel temperature 163 K (approximate)."], "structure": {"cell": {"a": 4.991, "c": 13.812}, "sites": [["Cr", "6c", 0, 0, 0.1531], ["V", "6c", 0, 0, 0.3504], ["O", "18f", 0.001, 0.3064, 0.7511]], "relaxed_in": "r²SCAN+U (U = 1 eV on Cr and 1 eV on V)", "starting_structure": "a calculated one from the Open Quantum Materials Database"}, "ground_state": {"method": "r²SCAN+U", "program": "dft", "energy_above_hull_meV_per_atom": 1, "magnetic_order": "antiferromagnetic"}, "notes_on_the_results": {"notes": ["They are fitted to E = −Σ J e·e over pairs of unit vectors, so a positive J favours parallel spins. There are 16 couplings, out to 5.8 Å, which take in those of longer bonds. Of the couplings, 7 are too small to tell from none, and taken as none. The fit has no separate term for one bond within that reach, at 5.69 Å, so its coupling is either missing or taken in by others. The fit misses the energies by 0.54 meV per spin, where those energies span 48 meV per spin. With only 7 of the couplings it misses by 0.96, so the others may be standing in for something else, and the results are rough.", "All of one atom's couplings add up to: Cr +71.8, V +22.2 meV. In such a sum each counts as positive where it favours this order. In the model, parallel spins lie 26 meV per spin above this order, with the structure held.", "In the model this order is stable against every small turn, so no spiral, canting or other order lies lower.", "With the same couplings, quantum spins that all had one S would have mean-field and Curie–Weiss temperatures (S + 1)/S times as large as these classical ones. But the model's moments differ in size, and if the real spins do too, no such factor holds."]}, "run_times": {"this_property": ["r²SCAN+U single point, 14 runs (spin-polarised): from 8 s (10 atoms, 98 k-points) to 21 s (20 atoms, 49 k-points) on 4 vCPUs (AMD EPYC), summing to 3.0 min.", "r²SCAN+U single point, 10 runs (20 atoms, spin-polarised): from 12 s (54 k-points) to 25 s (60 k-points) on 16 vCPUs (AMD EPYC), summing to 2.5 min.", "UppASD, classical Heisenberg Monte Carlo temperature scan with the model's ground state and spin waves (8 spins and 72 couplings per cell, supercells of some thousands of spins): 26 s on 16 vCPUs (Intel Xeon).", "Together these used 60 vCPU-minutes."]}}